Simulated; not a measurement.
{"formula": "FeNi5Al4", "space_group": "P4/mmm", "property": "Bader charges", "method": {"name": "r²SCAN, with Bader's analysis of the density", "program": "our DFT code", "known_error": "In our tests on over 100 crystals, our DFT code's and VASP's mean charges of an element differed by 0.01 e in the median, and by about 0.3 e at most, in perchlorates, where our DFT code's match a calculation with all the electrons."}, "notes": ["Sites are numbered by element in the order of the structure's list, and are given only where an element's atoms differ by 0.05 e or more.", "A Bader charge is not an oxidation state: in a salt it's usually smaller, and in an alloy it also counts how the atoms share the space.", "Our own script averages the atoms' charges, and gives any maximum of the density on a bond between two like atoms of a non-metal or metalloid to those atoms.", "Electrons between the atoms, as in an electride, count as an atom's unless the density has a maximum there.", "The remaining notes are on the crystal's structure and ground state.", "r²SCAN puts the magnetic metals Cr, Fe and Co too low in energy beside many of their compounds, so one that has been made can seem unstable, most of all where that element is among its competing phases.", "r²SCAN can give a metal moments that are too large, or that the real one lacks, and can choose the wrong order."], "caution": "The crystal's structure or ground state is in some doubt; see the notes after the results.", "structure": {"cell": {"a": 2.858, "c": 14.325}, "sites": [["Fe", "1a", 0, 0, 0], ["Ni", "1d", 0.5, 0.5, 0.5], ["Ni", "2h", 0.5, 0.5, 0.0985], ["Ni", "2h", 0.5, 0.5, 0.2997], ["Al", "2g", 0, 0, 0.199], ["Al", "2g", 0, 0, 0.3997]], "relaxed_in": "r²SCAN", "starting_structure": "a calculated one from the Alexandria database"}, "values": {"mean_charges_e": {"Fe": 0.43, "Ni": -1.57, "Al": 1.86}, "charges_of_unlike_sites_e": {"Ni1": -1.87, "Ni2": -1.12, "Ni3": -1.88}, "mean_basin_volumes_Å3": {"Fe": 10.8, "Ni": 16.6, "Al": 5.8}}, "ground_state": {"method": "r²SCAN", "program": "our DFT code", "energy_above_hull_meV_per_atom": 32, "magnetic_order": "ferromagnetic", "kind_of_order_is_decided_in_this_method": false}, "notes_on_the_results": {"notes": ["The remaining notes are on the crystal's structure and ground state.", "The magnetic order is undecided, since the lowest states are too close to rank with confidence."]}, "run_times": {"this_property": ["Our DFT code, r²SCAN single point with Bader charges (10 atoms, 784 k-points, spin-polarised): 93 s on 4 vCPUs (AMD EPYC)."]}}